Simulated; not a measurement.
{"formula": "Sr2LuBiO6", "space_group": "P2_1/c", "property": "band gap", "method": {"name": "HSE06, without phonons or spin–orbit coupling, but for the values that name the coupling", "program": "dft", "known_error": "In our tests on 150 semiconductors to which it gave 1 to 4 eV, HSE06 missed the measured gap by 0.3 eV on average, and was up to about 1 eV too narrow in ionic ones."}, "notes": ["The change that spin–orbit coupling makes to the gap is from HSE06 made self-consistent with it.", "Coordinates of k are in the reciprocal axes of the conventional cell."], "values": {"band_gap_eV": 3.6, "gap_type": "indirect", "valence_top_at": "zone-boundary point k = (0.5, 0, 0)", "conduction_bottom_at": "Γ", "least_direct_gap_eV": 3.89, "least_direct_gap_at": "Γ", "band_gap_with_spin_orbit_eV": 3.59, "least_direct_gap_with_spin_orbit_eV": 3.89}, "structure": {"cell": {"a": 5.859, "b": 5.949, "c": 10.175, "beta": 125.07}, "sites": [["Sr", "4e", 0.26, 0.0401, 0.7501], ["Lu", "2a", 0, 0, 0], ["Bi", "2d", 0.5, 0, 0.5], ["O", "4e", 0.1695, 0.027, 0.2556], ["O", "4e", 0.2592, 0.7047, 0.045], ["O", "4e", 0.3442, 0.2144, 0.0464]], "relaxed_in": "r²SCAN", "starting_structure": "a calculated one from the Materials Project"}, "ground_state": {"method": "r²SCAN", "program": "dft", "energy_above_hull_meV_per_atom": 0, "band_gap_eV": 2.47, "band_gap_with_spin_orbit_eV": 2.37, "magnetic_order": "none"}, "run_times": {"this_property": ["HSE06 single point with band energies, 2 runs (20 atoms): 22 s (18 k-points, bands at 1 k-point) and 43 s (36 k-points, bands at 7 k-points) on 16 vCPUs (AMD EPYC).", "HSE06+SOC single point with band energies (20 atoms, 18 k-points, bands at 1 k-point): 1.7 min on 32 vCPUs (AMD EPYC).", "Together these used 73 vCPU-minutes."]}}